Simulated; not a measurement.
{"fragment": "SiH3SiHSiH3", "formula": "Si3H7", "covered_by": "Cl*, 10 in the cell, or 8.7 a nm²", "face": "NiSi₂(111)", "about": "Part of a network of reactions for the thermal atomic layer deposition of NiSi2 on itself. The slab was cut from the crystal at rev-vdW-DF2's lattice (a = 5.437 Å), and is 10.9 Å thick, with its lowest 50% of atoms held and Si outermost. In rev-vdW-DF2 it had the lowest surface energy of 18 endings of 9 low-index faces that aren't polar, each in its smallest cell, at chemical potentials midway between those of the film's equilibria with its two neighbouring solids. In rev-vdW-DF2's tests of this slab with Cl, CO and an adatom, a finer k-mesh than the energies' moved an energy of adsorption by up to 0.02 eV (2.5%), a wider cell (where the site was the same) by 0.009 eV (1.1%), and more held layers by 0.01 eV (1.2%), where the percentages are of those energies' mean size.", "method": "Plane-wave PAW DFT in our DFT code. rev-vdW-DF2 made the structures and vibrations, from starts that learned potentials proposed, and r²SCAN+rVV10, optB88-vdW and RPBE are single points on those structures. optB88-vdW is close kin to rev-vdW-DF2, so their agreement shows little. RPBE has no dispersion, so it binds large fragments too weakly, to the slab and to each other. A star marks what is adsorbed. Energies are electronic, with no zero-point energy unless they say so. PET-MAD ran with D3 dispersion. The slab is Ni36Si72, with its lowest 54 atoms held, in a cell of 1.15 nm² by 30 Å, with a dipole correction. Its k-mesh is 2×2 shifted for structures and 3×3 shifted for energies, which are extrapolated from a Gaussian smearing of 0.2 eV. Each energy had a search for lower electronic states. rev-vdW-DF2's also tested for a magnet, and the other methods have spin only where it found one. In a bond or a structure the slab's atoms are marked (s) and the layer's (l), and z is from the slab's highest atom under the layer alone. Atoms count as bonded within 1.22 times the sum of their covalent radii plus 0.1 Å, and hollows of different stacking aren't told apart. Wavenumbers are with the slab held still, so by the reduced mass the stretch of a bond to one of its atoms is too low, by up to about half where that atom is much the lighter. The layer is held still too, so the stretch of a heavy atom's bond to one of its light atoms can be several times too low. The layer's copies are spectators, and whatever the equation names is added to them. Every structure has that same count, which stay whole on the slab but are arranged anew, and its energy is taken against the layer alone, as its own search arranged it, which needn't be the lowest way. What is added can squeeze the spectators into the rest of a small cell, which can cost more than on a wide face at this coverage. Only a metal atom that is added, bare or in a complex, may bond to spectators, and not if one of its ligands is their like. Any other bond to one counts as another species, and so as another step. Whether such a layer would form, or last at a process's temperature, isn't tested here.", "the_layer_alone_in_rev-vdW-DF2": {"copies_by_their_bonds": {"Cl to 1 Si": 9, "Cl to 1 Ni and 1 Si": 1}, "it_rebuilds_the_face": "It moves atoms of the slab by up to about 1.0 Å."}, "known_errors": ["Against 9 binding energies of H, O and small molecules on Ru, Rh and Ir, derived from measurements, the mean absolute error was 0.33 eV (29% of the mean size) in rev-vdW-DF2, 0.49 (43%) in r²SCAN+rVV10, 0.33 (29%) in optB88-vdW and 0.29 (25%) in RPBE. In rev-vdW-DF2, all of them were too strong. RPBE's error is mostly that of NH₃ and two alkanes, which it binds too weakly or not at all. In rev-vdW-DF2, 7 differences between them of over 0.2 eV (0.61 on average) were 25% off, and 100% had the right sign. So rev-vdW-DF2 missed our pass mark (0.2 eV and 25%, with differences under 50% off and 85% right in sign). Trends between faces are barely tested. No measured case had a halogen, a precursor or a large ligand, or was on Mo or a compound.", "That check is of clean faces. Among spectators only two values were checked, water's binding among O on Ru and CO's barrier to burning among O on Rh (with 0.44 of a layer, against the measured 0.5), and the mean absolute error was 0.18 eV (20% of the mean size) in rev-vdW-DF2, 0.33 (37%) in r²SCAN+rVV10, 0.18 (21%) in optB88-vdW and 0.27 (30%) in RPBE. These are too few for a pass.", "A lower arrangement may exist. A fragment that is no step's reactant has seldom had such a start.", "Of 161 random states and tops on covered faces, a search twice as long from another seed found one lower by over 0.1 eV for 29 (18%), by 1.12 eV at most, and only a higher one for 25. It found one for 1 of the 2 that had none.", "In 14 random cases with no spin in the narrower cells, VASP's r²SCAN+rVV10 gave the saddles' heights over their two ends within 0.008 eV of this program's on average (1.0% of their mean size), and 0.04 eV at worst."], "search": "The learned potential PET-MAD relaxed 121 starts, and then 64 changes to the lowest. Some were set aside, as a spectator rose out of contact with the slab (24 starts); it bonded to a spectator (8 starts); one of the slab's atoms left its site (7 starts). Another learned potential relaxed the lowest again. DFT relaxed 3 of the proposed structures.", "reaction": "3 SiH4(g) → SiH3SiHSiH3* + 2.5 H2(g)", "its_energy_eV": {"covered": {"rev-vdW-DF2": 0.66, "r²SCAN+rVV10": 0.82, "optB88-vdW": 0.58, "RPBE": 2.12, "range": "1.54 eV, 147% of their mean size (0.24 eV without RPBE)", "signs": "agree"}, "clean": {"rev-vdW-DF2": -0.85, "r²SCAN+rVV10": -0.9, "optB88-vdW": -0.89, "RPBE": -0.02}}, "rise_from_the_clean_face_eV": {"rev-vdW-DF2": 1.51, "r²SCAN+rVV10": 1.71, "optB88-vdW": 1.46, "RPBE": 2.14, "range": "0.68 eV, 40% of their mean size (0.25 eV without RPBE)", "signs": "agree"}, "in_rev-vdW-DF2": {"bonded": "Si to 1 Si", "bonded_on_the_clean_face": "Si to 1 Si", "bonds_to_the_slab_Å": {"Si5–Si(s)": [2.45]}, "own_bonds_Å": {"Si1–H2": 1.49, "Si1–H3": 1.49, "Si1–H4": 1.5, "Si1–Si5": 2.36, "Si5–H6": 1.5, "Si5–Si7": 2.36, "Si7–H8": 1.5, "Si7–H9": 1.5, "Si7–H10": 1.49}, "bader_charge_e": 0.2, "bader_charges_e": {"Si1": 1.97, "Si5": 0.67, "Si7": 2.01}, "work_function_eV": {"the_layer_alone": 5.73, "with_it": 5.58}, "wavenumbers_cm-1": "54 68 84 120 129 137 147 194 222 400 415 448 494 505 553 660 682 826 858 907 908 917 922 2104 2123 2137 2146 2160 2180 2183", "to_the_nearest_spectators_Å": ["H6–Cl(l) 2.95", "H3–Cl(l) 3.02", "Si5–Cl(l) 3.11"], "structure_Å": "Si1 0.00 0.00 3.86; H2 0.04 -1.48 4.02; H3 -1.35 0.44 3.40; H4 0.28 0.61 5.20; Si5 1.82 0.79 2.57; H6 1.75 2.27 2.80; Si7 3.56 -0.05 3.93; H8 3.62 0.92 5.07; H9 3.11 -1.37 4.47; H10 4.92 -0.21 3.36; Si(s) 1.46 0.84 0.15; Cl(l) 2.34 4.82 1.44; Cl(l) -3.51 1.25 1.46; Cl(l) -0.42 1.85 0.68"}, "notes_on_the_results": {"doubts": ["SiH3SiHSiH3*, with the layer, moves an atom of the slab by about 1.3 Å, so it doesn't simply lie on the face as that was cut."]}, "run_times": ["a search for a fragment's layers with the learned potential PET-MAD (126 atoms): 3,204 s on 16 vCPUs (AMD EPYC).", "anneals by molecular dynamics, and relaxations with a learned potential, and not DFT (118 atoms): 46 s on one shared H100.", "relaxations with a learned potential, and not DFT, 2 runs (118 to 128 atoms): 1 s each on one shared H100.", "rev-vdW-DF2 relaxation of a slab in our DFT code, 6 runs (118 to 128 atoms): 81 to 138 s each on 16 vCPUs (AMD EPYC, Intel Xeon).", "rev-vdW-DF2 single point on a slab in our DFT code, with a search for lower electronic states, 4 runs (118 to 128 atoms): 28 to 426 s each on 16 vCPUs (AMD EPYC).", "a search for a fragment's poses with the learned potential PET-MAD (118 atoms): 644 s on 16 vCPUs (AMD EPYC).", "a search for a fragment's poses among spectators with the learned potential PET-MAD (128 atoms): 1,287 s on 16 vCPUs (Intel Xeon).", "r²SCAN+rVV10 single point on a slab in our DFT code, with a search for lower electronic states, 2 runs (118 to 128 atoms): 213 to 316 s each on 16 vCPUs (AMD EPYC).", "optB88-vdW single point on a slab in our DFT code, with a search for lower electronic states, 2 runs (118 to 128 atoms): 75 to 100 s each on 16 vCPUs (AMD EPYC, Intel Xeon).", "RPBE single point on a slab in our DFT code, with a search for lower electronic states, 2 runs (118 to 128 atoms): 43 to 67 s each on 16 vCPUs (AMD EPYC, Intel Xeon).", "rev-vdW-DF2 force constants of an adsorbate by finite differences in our DFT code, 2 runs (128 atoms): 445 to 1,253 s each on 16 vCPUs (AMD EPYC, Intel Xeon)."]}